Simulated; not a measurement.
{"formula": "LaHfF7", "space_group": "P2_1", "property": "spontaneous polarisation and its reversal", "method": {"name": "r²SCAN, by the Berry phase along a path from a relaxed non-polar structure, at 0 K", "program": "The DFT code, with our own scripts for that structure, the path, the branch and the barrier", "known_error": "In our tests on 22 ferroelectric phases, the polarisation at 0 K was typically 28% from the one measured at finite temperature and usually too high, by half or more in all five with barriers under 5 meV per atom. At worst it was 6.6 times the measured one in SrBi₂Ta₂O₉ and 3.5 times in Sn₂P₂S₆, or 1.9 and 2.3 times other published values, which we took up only after seeing those misses. No measurement tests the barrier or the field."}, "notes": ["The polarisation is the change from the reference, a non-polar structure halfway to the reversed crystal, on the one branch that the Berry phase follows over 6 points of a path from there to the crystal, which are interpolated and not relaxed. It is the charge that this route carries, and one that moves other atoms, or turns whole molecules, can give another size or the opposite sign.", "The reference was relaxed with its symmetry held, and is given with its own axes, origin and order of sites.", "The reference is the top of the path. Another route could be easier.", "Of six far references that were found, DFT was given only the one that a learned potential, PET-OMat, chose after relaxing each itself. No value here is the potential's.", "References were sought only in the crystal's primitive cell. An antipolar order that needs a larger cell wasn't tried, and could lie far lower, even below the crystal.", "The values leave out spin–orbit coupling.", "The remaining notes are on the crystal's structure and ground state.", "The gap of a halide in r²SCAN is typically 25 to 35% too narrow, by our tests."], "caution": "Some of these results are doubtful; see the notes after them.", "values": {"spontaneous_polarisation_μC_per_cm2": 0.7, "switching_barrier_upper_bound_meV_per_atom": 1.9, "polar_well_depth_upper_bound_meV_per_atom": 1.9, "ideal_switching_field_upper_bound_MV_per_cm": null, "its_components_along_the_axes_μC_per_cm2": {"b": 0.7}, "quanta_between_branches_μC_per_cm2": {"b": 30.3}, "shifts_along_the_polarisation_Å": {"La": -0.01, "Hf": 0.04, "F1": 0.14, "F2": -0.45, "F3": 0.17, "F4": -0.01, "F5": 0.1, "F6": 0.06, "F7": -0.01}, "reference_band_gap_eV": 7.34, "reference_energy_above_the_crystal_meV_per_atom": 1.9, "reference_structure": {"space_group": "P2_1/m", "cell": {"a": 6.264, "b": 6.051, "c": 8.561, "beta": 102.91}, "sites": [["La", "2e", 0.1591, 0.25, 0.1941], ["Hf", "2e", 0.3118, 0.25, 0.7265], ["F", "2a", 0, 0, 0], ["F", "2e", 0.2766, 0.25, 0.4877], ["F", "2e", 0.3576, 0.25, 0.9645], ["F", "4f", 0.0873, 0.0094, 0.7039], ["F", "4f", 0.4518, 0.5205, 0.2577]]}}, "structure": {"cell": {"a": 6.344, "b": 5.887, "c": 8.525, "beta": 102.42}, "sites": [["La", "2a", 0.159, 0, 0.1879], ["Hf", "2a", 0.3097, 0.0101, 0.7233], ["F", "2a", 0.0704, 0.7851, 0.7126], ["F", "2a", 0.063, 0.6757, 0.0294], ["F", "2a", 0.1035, 0.2719, 0.7071], ["F", "2a", 0.2638, 0.0006, 0.4841], ["F", "2a", 0.3539, 0.0195, 0.9629], ["F", "2a", 0.4584, 0.7428, 0.2702], ["F", "2a", 0.459, 0.2719, 0.257]], "relaxed_in": "r²SCAN", "starting_structure": "a calculated one from the Materials Project"}, "ground_state": {"method": "r²SCAN", "program": "dft", "energy_above_hull_meV_per_atom": 27, "magnetic_order": "none"}, "notes_on_the_results": {"notes": ["The shifts of the crystal's sites run from the reference to the crystal, and are measured from the mean of the F atoms. The largest shift in any direction is 0.62 Å, of F.", "No switching field is given, since the polarisation is under 1 μC/cm².", "The path has a gap at every point that was calculated.", "The search went on to far references, which take a large shear, or a shift of over 1.2 Å for some atom or 0.56 Å as a root mean square. Their paths' values are printed only for comparison, since a real crystal may well not switch by so long a route.", "A far one, in space group Cmcm, lies 26.0 meV per atom above the crystal. Its unrelaxed path's barrier is 26.0 meV per atom, and it carries 0.7 μC/cm²."]}, "run_times": {"this_property": ["r²SCAN relaxation, 3 runs (18 atoms): from 16 s (36 k-points, 6 steps) to 17 s (120 k-points, 2 steps) on 16 vCPUs (Intel Xeon), summing to 50 s.", "r²SCAN relaxation (18 atoms, 36 k-points, 8 steps): 30 s on 4 vCPUs (Intel Xeon).", "r²SCAN single point (18 atoms, 120 k-points): 8 s on 16 vCPUs (Intel Xeon).", "r²SCAN single point with band energies, 3 runs (18 atoms, 36 k-points): from 12 s (bands at 43 k-points) to 20 s (bands at 63 k-points) on 16 vCPUs (Intel Xeon), summing to 50 s.", "r²SCAN single point with band energies (18 atoms, 36 k-points, bands at 8 k-points): 22 s on 4 vCPUs (Intel Xeon).", "r²SCAN single point with Berry-phase polarisation, 17 runs (18 atoms): from 24 s (60 k-points) to 54 s (80 k-points) on 4 vCPUs (Intel Xeon), summing to 10 min.", "The learned potential PET-OMat, screening of polarisation-switching paths (18 atoms, 6 paths): 33 s on 4 vCPUs (AMD EPYC).", "Together these used 76 vCPU-minutes."]}}